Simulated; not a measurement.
{"material": "Ni(001) on Ta-ended TaN(0001) (ε-TaN structure)", "family": "metal films on conducting carbides and nitrides", "design": {"metal": "Ni(001)", "substrate": "epsilon-TaN(0001):Ta"}, "interface": "Ni(001) on Ta-ended TaN(0001) (ε-TaN structure)", "metal_structure": "fcc", "model": "A clean film on a clean face, at 0 K. It is strained to a common cell with at least six of its atoms to a layer, and never to a smaller one or a multiple of that, even where the two lattices match, so it usually meets the face at many different sites. The work of adhesion is the work to part them, or twice the metal's surface energy if that is less. The contact angle follows from it by the Young–Dupré equation.", "method": "r²SCAN+rVV10 with PAW at 450 eV, in the DFT code. The learned potential PET-MAD searched for the face's reconstruction and the film's placing, and DFT relaxed the lowest that it found, with the ceramic's lower half held and the film's outer layers rigid. There is no dipole correction. Each material's crystal and surface energy, and an insulator's band edges, were calculated once beforehand, and aren't among this design's timed runs.", "check_against_measurements": {"summary": "The work of adhesion was compared with published wetting, mostly read at second hand (Samsonov 1980, Xiao 1996, Nicholas 1998, Frage 2002, and others). Nearly all is of liquid drops, whose works were divided by 0.78, the median ratio of the liquids' measured tensions to the calculated surface energies. Only six pairs on these crystals were scored, too few for a verdict. Changes between Ag, Cu, Co and Ni on TiN were 0.89 J/m² off, against 1.68 for predicting none. The one change of substrate was 2.7 J/m² off, against a single doubtful angle for Co on ZrN, so the least change is supported only for a change of metal. On TiN and TiC, Ag, Cu, Co and Sn came out 0.5 to 1.2 J/m² too high. Pairs that reacted in the laboratory or were disputed were left out, though some are allowed here, such as Co on TiC. The angle was not scored, and the height is unchecked. Those six are all on the rock salt structure. Two that were found later, Cu on Mo₂C and Ag on Ti₂SnC, were missed by 0.1 and 0.2 J/m². The second was calculated to wet fully, so its value is just twice silver's surface energy. The other structures are unchecked, as are films of Sb, Bi and compounds.", "properties": {"work of adhesion": {"bar": "missed, with an error in a change of 1.30 J/m² where at most 0.45 was allowed, on 4 independent changes where 8 were needed", "least_change_taken_as_resolved": "1.5 J/m²"}}}, "warnings": ["This face's ending names its highest atoms, or an ionic crystal's highest cation, which needn't make up its whole outer plane.", "The pair was screened for reactions by a potential with no spin, which can miss this metal's."], "work_of_adhesion_J_per_m2": 5.65, "work_to_part_J_per_m2": 5.65, "work_to_part_before_sides_relax_J_per_m2": 6.23, "work_to_part_by_PET_MAD_J_per_m2": 5.68, "given_back_as_sides_relax_J_per_m2": {"film": 0.49, "ceramic": 0.09}, "contact_angle_degrees": 20, "metal_surface_energy_J_per_m2": 2.91, "ceramic_surface_energy_mean_of_both_faces_J_per_m2": 3.96, "first_layer_above_highest_ceramic_atom_angstrom": 1.82, "first_layer_to_nearest_ceramic_atom": {"Ni–Ta": {"least_angstrom": 2.33, "mean_angstrom": 2.45, "film_atoms": 15, "film_atoms_near_the_least": 15, "near_means_within_angstrom": 0.35}, "Ni–N": {"least_angstrom": 3.24, "mean_angstrom": 3.46, "film_atoms": 15, "film_atoms_near_the_least": 13, "near_means_within_angstrom": 0.35}}, "in_the_top_angstrom_of_a_cell_of_the_bare_face": "2 Ta", "area_angstrom2": 93.3, "film_principal_strains": [0.0371, -0.002], "angle_as_laid_between_film_shortest_in_plane_bond_and_face_shortest_repeat_degrees": 13.9, "k_mesh": [3, 3, 1], "crystals": ["TaN is indexed in P-62m, with a = 5.189 Å, c = 2.904 Å, as DFT relaxed it. It started from the Crystallography Open Database's entry 2106407, which PET-MAD relaxed first."], "structure_relaxed_by_PET_MAD": {"cell_angstrom": [[10.378, 0.0, 0.0], [-5.189, 8.988, 0.0], [0.0, 0.0, 25.162]], "elements": ["Ta", "Ta", "Ta", "Ta", "N", "N", "N", "N", "N", "N", "N", "N", "N", "N", "N", "N", "Ta", "Ta", "Ta", "Ta", "Ta", "Ta", "Ta", "Ta", "Ta", "Ta", "Ta", "Ta", "N", "N", "N", "N", "N", "N", "N", "N", "N", "N", "N", "N", "Ta", "Ta", "Ta", "Ta", "Ta", "Ta", "Ta", "Ta", "Ta", "Ta", "Ta", "Ta", "N", "N", "N", "N", "N", "N", "N", "N", "N", "N", "N", "N", "Ta", "Ta", "Ta", "Ta", "Ta", "Ta", "Ta", "Ta", "Ni", "Ni", "Ni", "Ni", "Ni", "Ni", "Ni", "Ni", "Ni", "Ni", "Ni", "Ni", "Ni", "Ni", "Ni", "Ni", "Ni", "Ni", "Ni", "Ni", "Ni", "Ni", "Ni", "Ni", "Ni", "Ni", "Ni", "Ni", "Ni", "Ni", "Ni", "Ni", "Ni", "Ni", "Ni", "Ni", "Ni", "Ni", "Ni", "Ni", "Ni", "Ni", "Ni", "Ni", "Ni", "Ni", "Ni", "Ni", "Ni", "Ni", "Ni", "Ni", "Ni", "Ni", "Ni", "Ni", "Ni", "Ni", "Ni", "Ni"], "positions_angstrom": [[5.189, 8.987, 5.5], [7.783, 4.494, 5.5], [-0.0, 8.987, 5.5], [2.594, 4.494, 5.5], [-3.256, 8.987, 5.515], [-0.662, 4.494, 5.515], [1.933, 8.987, 5.515], [4.527, 4.494, 5.515], [1.628, 2.819, 5.515], [-0.967, 7.313, 5.515], [6.816, 2.819, 5.515], [4.222, 7.313, 5.515], [9.411, 1.674, 5.515], [6.817, 6.168, 5.515], [4.222, 1.674, 5.515], [1.628, 6.168, 5.515], [-0.0, 2.996, 6.701], [-2.595, 7.49, 6.701], [5.189, 2.996, 6.701], [2.594, 7.49, 6.701], [2.594, 1.498, 6.701], [-0.0, 5.992, 6.701], [7.783, 1.498, 6.701], [5.189, 5.992, 6.701], [0.0, 0.0, 8.281], [-2.594, 4.494, 8.281], [5.189, 0.0, 8.281], [2.594, 4.494, 8.281], [2.038, 0.0, 8.281], [-0.557, 4.494, 8.281], [7.227, 0.0, 8.281], [4.632, 4.494, 8.281], [1.576, 2.729, 8.281], [-1.019, 7.223, 8.281], [6.765, 2.729, 8.281], [4.17, 7.223, 8.281], [-1.019, 1.765, 8.281], [-3.613, 6.259, 8.281], [4.17, 1.765, 8.281], [1.576, 6.259, 8.281], [0.0, 3.017, 9.729], [-2.618, 7.49, 9.723], [5.188, 2.976, 9.721], [2.611, 7.484, 9.723], [2.573, 1.497, 9.723], [0.0, 6.01, 9.721], [7.8, 1.502, 9.722], [5.189, 5.969, 9.729], [5.161, 8.986, 11.266], [7.784, 4.478, 11.294], [0.032, 8.985, 11.252], [2.596, 4.506, 11.297], [-3.207, 8.987, 11.196], [-0.57, 4.579, 11.201], [2.076, 8.987, 11.174], [4.62, 4.408, 11.2], [1.568, 2.77, 11.183], [-1.06, 7.282, 11.154], [6.789, 2.703, 11.208], [4.223, 7.182, 11.197], [9.411, 1.804, 11.195], [6.757, 6.214, 11.183], [4.13, 1.702, 11.155], [1.601, 6.282, 11.207], [0.03, 3.17, 12.653], [-2.668, 7.473, 12.625], [5.194, 2.809, 12.602], [2.712, 7.506, 12.619], [2.52, 1.509, 12.625], [0.004, 6.173, 12.602], [7.903, 1.476, 12.62], [5.221, 5.813, 12.654], [5.258, 10.434, 14.328], [8.983, 10.867, 14.611], [7.1, 12.472, 14.329], [5.227, 14.078, 14.66], [3.796, 16.087, 14.611], [7.19, 8.981, 14.543], [11.863, 10.905, 14.61], [10.415, 12.877, 14.661], [8.528, 14.47, 14.306], [6.674, 16.051, 14.61], [10.436, 8.983, 13.765], [3.348, 12.474, 14.317], [12.297, 14.472, 14.321], [10.445, 16.51, 14.34], [13.692, 8.983, 14.536], [5.234, 8.987, 16.262], [8.814, 8.984, 16.217], [7.013, 10.775, 16.177], [5.236, 12.377, 16.164], [3.497, 14.317, 16.239], [1.825, 16.18, 16.176], [12.043, 8.985, 16.198], [10.426, 10.818, 16.39], [8.686, 12.641, 16.24], [6.971, 14.312, 16.242], [5.237, 16.14, 16.391], [13.842, 10.778, 16.169], [12.16, 12.647, 16.243], [10.424, 14.58, 16.163], [8.653, 16.178, 16.169], [5.237, 10.782, 17.929], [8.697, 10.782, 17.929], [6.967, 12.58, 17.929], [5.237, 14.377, 17.929], [3.508, 16.175, 17.929], [6.967, 8.985, 17.929], [12.156, 10.782, 17.929], [10.426, 12.58, 17.929], [8.697, 14.377, 17.929], [6.967, 16.175, 17.929], [10.426, 8.985, 17.929], [3.508, 12.58, 17.929], [12.156, 14.377, 17.929], [10.426, 16.175, 17.929], [13.886, 8.985, 17.929], [5.237, 8.985, 19.662], [8.697, 8.985, 19.662], [6.967, 10.782, 19.662], [5.237, 12.58, 19.662], [3.508, 14.377, 19.662], [1.778, 16.175, 19.662], [12.156, 8.985, 19.662], [10.426, 10.782, 19.662], [8.697, 12.58, 19.662], [6.967, 14.377, 19.662], [5.237, 16.175, 19.662], [13.886, 10.782, 19.662], [12.156, 12.58, 19.662], [10.426, 14.377, 19.662], [8.697, 16.175, 19.662]]}, "structure_relaxed_by_DFT": {"cell_angstrom": [[10.378, 0.0, 0.0], [-5.189, 8.988, 0.0], [0.0, 0.0, 25.162]], "elements": ["Ta", "Ta", "Ta", "Ta", "N", "N", "N", "N", "N", "N", "N", "N", "N", "N", "N", "N", "Ta", "Ta", "Ta", "Ta", "Ta", "Ta", "Ta", "Ta", "Ta", "Ta", "Ta", "Ta", "N", "N", "N", "N", "N", "N", "N", "N", "N", "N", "N", "N", "Ta", "Ta", "Ta", "Ta", "Ta", "Ta", "Ta", "Ta", "Ta", "Ta", "Ta", "Ta", "N", "N", "N", "N", "N", "N", "N", "N", "N", "N", "N", "N", "Ta", "Ta", "Ta", "Ta", "Ta", "Ta", "Ta", "Ta", "Ni", "Ni", "Ni", "Ni", "Ni", "Ni", "Ni", "Ni", "Ni", "Ni", "Ni", "Ni", "Ni", "Ni", "Ni", "Ni", "Ni", "Ni", "Ni", "Ni", "Ni", "Ni", "Ni", "Ni", "Ni", "Ni", "Ni", "Ni", "Ni", "Ni", "Ni", "Ni", "Ni", "Ni", "Ni", "Ni", "Ni", "Ni", "Ni", "Ni", "Ni", "Ni", "Ni", "Ni", "Ni", "Ni", "Ni", "Ni", "Ni", "Ni", "Ni", "Ni", "Ni", "Ni", "Ni", "Ni", "Ni", "Ni", "Ni", "Ni"], "positions_angstrom": [[5.189, 8.987, 5.5], [7.783, 4.494, 5.5], [-0.0, 8.987, 5.5], [2.594, 4.494, 5.5], [-3.256, 8.987, 5.515], [-0.662, 4.494, 5.515], [1.933, 8.987, 5.515], [4.527, 4.494, 5.515], [1.628, 2.819, 5.515], [-0.967, 7.313, 5.515], [6.816, 2.819, 5.515], [4.222, 7.313, 5.515], [9.411, 1.674, 5.515], [6.817, 6.168, 5.515], [4.222, 1.674, 5.515], [1.628, 6.168, 5.515], [-0.0, 2.996, 6.701], [-2.595, 7.49, 6.701], [5.189, 2.996, 6.701], [2.594, 7.49, 6.701], [2.594, 1.498, 6.701], [-0.0, 5.992, 6.701], [7.783, 1.498, 6.701], [5.189, 5.992, 6.701], [0.0, 0.0, 8.281], [-2.594, 4.494, 8.281], [5.189, 0.0, 8.281], [2.594, 4.494, 8.281], [2.038, 0.0, 8.281], [-0.557, 4.494, 8.281], [7.227, 0.0, 8.281], [4.632, 4.494, 8.281], [1.576, 2.729, 8.281], [-1.019, 7.223, 8.281], [6.765, 2.729, 8.281], [4.17, 7.223, 8.281], [-1.019, 1.765, 8.281], [-3.613, 6.259, 8.281], [4.17, 1.765, 8.281], [1.576, 6.259, 8.281], [0.001, 3.014, 9.701], [-2.611, 7.49, 9.698], [5.189, 2.978, 9.703], [2.609, 7.487, 9.702], [2.578, 1.498, 9.698], [0.0, 6.009, 9.703], [7.798, 1.501, 9.702], [5.19, 5.974, 9.701], [5.169, 8.988, 11.306], [7.784, 4.488, 11.292], [0.019, 8.988, 11.243], [2.595, 4.5, 11.292], [-3.192, 8.988, 11.161], [-0.574, 4.567, 11.173], [2.063, 8.988, 11.171], [4.615, 4.42, 11.173], [1.573, 2.762, 11.142], [-1.046, 7.265, 11.14], [6.785, 2.715, 11.185], [4.217, 7.195, 11.151], [9.406, 1.792, 11.151], [6.762, 6.226, 11.142], [4.142, 1.722, 11.14], [1.596, 6.272, 11.185], [0.034, 3.15, 12.609], [-2.662, 7.489, 12.589], [5.195, 2.849, 12.585], [2.721, 7.487, 12.585], [2.527, 1.499, 12.589], [0.006, 6.139, 12.585], [7.91, 1.5, 12.585], [5.223, 5.838, 12.609], [5.268, 10.448, 14.314], [8.93, 10.869, 14.616], [7.113, 12.524, 14.272], [5.229, 14.15, 14.696], [3.741, 16.091, 14.616], [7.152, 8.987, 14.554], [11.896, 10.848, 14.606], [10.418, 12.81, 14.696], [8.544, 14.468, 14.297], [6.708, 16.112, 14.607], [10.322, 8.986, 13.795], [3.356, 12.493, 14.298], [12.302, 14.437, 14.271], [10.457, 16.513, 14.315], [13.709, 8.987, 14.505], [5.238, 8.987, 16.243], [8.817, 8.986, 16.199], [7.002, 10.787, 16.169], [5.24, 12.395, 16.134], [3.48, 14.321, 16.23], [1.813, 16.174, 16.169], [12.04, 8.986, 16.195], [10.422, 10.828, 16.36], [8.669, 12.639, 16.23], [6.989, 14.337, 16.23], [5.233, 16.132, 16.36], [13.854, 10.769, 16.157], [12.178, 12.624, 16.23], [10.429, 14.566, 16.134], [8.665, 16.191, 16.157], [5.236, 10.784, 17.924], [8.696, 10.784, 17.924], [6.966, 12.582, 17.924], [5.236, 14.379, 17.924], [3.507, 16.176, 17.924], [6.966, 8.986, 17.924], [12.155, 10.784, 17.924], [10.426, 12.582, 17.924], [8.696, 14.379, 17.924], [6.966, 16.176, 17.924], [10.426, 8.986, 17.924], [3.507, 12.582, 17.924], [12.155, 14.379, 17.924], [10.426, 16.176, 17.924], [13.885, 8.986, 17.924], [5.236, 8.986, 19.657], [8.696, 8.986, 19.657], [6.966, 10.784, 19.657], [5.236, 12.581, 19.657], [3.507, 14.379, 19.657], [1.777, 16.176, 19.657], [12.155, 8.986, 19.657], [10.426, 10.784, 19.657], [8.696, 12.581, 19.657], [6.966, 14.379, 19.657], [5.236, 16.176, 19.657], [13.885, 10.784, 19.657], [12.155, 12.581, 19.657], [10.426, 14.379, 19.657], [8.696, 16.176, 19.657]]}, "run_times": ["search of a film's placings with PET-MAD (132 atoms): 85 s on 16 vCPUs (AMD EPYC).", "r²SCAN+rVV10 relaxation of a slab (132 atoms): 565 s on 60 vCPUs (AMD EPYC).", "r²SCAN+rVV10 relaxation of a slab, 5 runs (60 to 72 atoms): 76 to 5,074 s each on 16 vCPUs (AMD EPYC, Intel Xeon)."]}